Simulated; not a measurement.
{"formula": "Pd2AgAs", "space_group": "Cmcm", "property": "optical response and colour of a metal", "method": {"name": "r²SCAN", "program": "dft", "known_error": "In our tests on 21 metals, its reflectance near 633 nm missed the measured one by 4 percentage points in the median, but by 19 to 28 in copper, TiN and AuAl₂, and in an earlier test by 38 in VN."}, "notes": ["The spectrum is that of independent particles, without local fields or spin–orbit coupling. The free electrons' damping isn't calculated, but taken as 0.1 eV. The transitions between bands are smeared by 0.1 eV, and their lifetimes, which would smooth peaks and dips, are left out.", "A reflectance is a flat surface's at normal incidence, and the colour is that of its mirror reflection in daylight. They and ε are means over polarisations. The film is free-standing and has that mean ε, and the sunlight is AM1.5G. The sphere is far smaller than the wavelength, and a value for a range is a mean over photon energy.", "r²SCAN puts the filled d bands of Ag too high, so any transitions from them begin too low, in a true metal by some tenths of an eV.", "The lowest plasmon is taken as the first energy at which ε₁ rises through zero with an ε₂ under 2, or under 5 if that zero is sharp."], "structure": {"cell": {"a": 3.476, "b": 10.402, "c": 7.215}, "sites": [["Pd", "8f", 0, 0.1367, 0.0435], ["Ag", "4c", 0, 0.4636, 0.25], ["As", "4c", 0, 0.7404, 0.25]], "relaxed_in": "r²SCAN", "starting_structure": "a calculated one from the Alexandria database"}, "values": {"unscreened_plasma_energy_of_free_electrons_eV": 4.35, "least_unscreened_plasma_energy_over_polarisations_eV": 3.83, "polarisation_of_plasmon_and_onset": "along a", "lowest_plasmon_eV": null, "interband_onset_eV": null, "reflectance_percent": {"450 nm": 45, "550 nm": 53, "633 nm": 57, "650 nm": 57}, "permittivity_at_633_nm": {"ε1": -3.9, "ε2": 17}, "interband_ε2": {"0.5 eV": 64, "0.75 eV": 51, "1 eV": 36, "1.25 eV": 26, "1.5 eV": 21, "2 eV": 17, "3 eV": 12, "5 eV": 6.8}, "plasmonic_quality_−ε1/ε2_at_633_nm": 0.22, "colour_CIELAB": {"L*": 78, "a*": 1, "b*": 8, "C*": 8}, "sunlight_absorbed_by_an_opaque_piece_percent": 40, "daylight_through_a_10_nm_film_percent": 30, "width_of_hyperbolic_range_eV": 0.0, "absorption_of_a_small_sphere_in_water_um2_per_um3": {"400 to 700 nm": 20, "700 to 1350 nm": 5.6}, "mean_interband_ε2_from_800_to_2500_nm": 38}, "ground_state": {"method": "r²SCAN", "program": "dft", "energy_above_hull_meV_per_atom": 35, "magnetic_order": "none"}, "notes_on_the_results": {"notes": ["The free electrons' plasma energy is 4.35 eV (4.8 along a, 3.8 along b and 4.3 along c). The plasmon is given for light polarised along a, where the crystal conducts best. That polarisation's ε₁ first rises through zero at 5.17 eV, but with an ε₂ of 5.6 that is too damped to count as a plasmon. That polarisation has no plasmon up to 24 eV.", "For light polarised along a, the ε₂ of the transitions between bands is already over 1 at 0.3 eV, the lowest energy that is looked at, so no onset is given.", "At 633 nm, depending on the polarisation, it reflects 58% along a, 55% along b and 57% along c, a contrast of 3 points.", "The absorption of a small sphere of it in water has no strong, clear peak between 0.5 and 5 eV, but rises to 66 μm² per μm³ by 5 eV. The sphere's plasmon needs ε₁ near −3.5 and a small ε₂.", "From 2.70 eV to 3.93 eV, ε₁ is negative for one polarisation and positive for another, and that is the widest of several such stretches. But to count as hyperbolic it has to be larger in size than ε₂ in both, and no such range is 0.05 eV wide. Within that stretch it comes nearest at 3.03 eV, where ε is −1.9 + 11i along a, 1.9 + 11i along b and −1.9 + 13i along c."]}, "run_times": {"this_property": ["r²SCAN single point with independent-particle optics (8 atoms, 432 k-points, 216-point k-mesh for the optics, 131 bands, k·p interpolation between the k-points): 1.8 min on 4 vCPUs (AMD EPYC)."]}}